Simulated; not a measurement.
{"formula": "Ag2CoBr4", "space_group": "I-42m", "property": "magnetic ground state among collinear orders", "method": {"name": "r²SCAN+U+rVV10 (U = 2.3 eV on Co)", "program": "dft", "known_error": "On oxides and halides with a U in our tests, it told rightly whether a magnet has a net moment or is an antiferromagnet in 158 of 184, missed measured ordered moments by 0.3 μB on average, and gave an order to 10 of 11 that really have none. Its competing phases and elements may have used any of our builds. Put on one zero, their energies agreed within 0.13 meV per atom in nine of ten, but about one magnetic run in fifty ended in another state."}, "notes": ["The moments are spins alone, and a site's is that within a sphere whose radius is about 0.4 of its atom's shortest bond.", "In our tests on five chlorides and bromides, the gap in r²SCAN with a U was up to 1.5 eV too narrow."], "caution": "Some of these results are doubtful; see the notes after them.", "structure": {"cell": {"a": 6.871, "c": 7.975}, "sites": [["Ag", "4c", 0, 0.5, 0], ["Co", "2a", 0, 0, 0], ["Br", "8i", 0.2157, 0.2157, 0.1555]], "relaxed_in": "r²SCAN+U+rVV10 (U = 2.3 eV on Co)", "starting_structure": "a calculated one from the Alexandria database"}, "values": {"magnetic_order": "antiferromagnetic", "kind_of_order_is_decided_in_this_method": true, "net_moment_μB_per_formula_unit": 0.0, "site_moments_μB": {"Co": [2.6, -2.6], "Br": [0.04, -0.04]}, "list_of_orders": [{"order": "the ground state's order (spins opposed in all of the Co–Co pairs at 6.29 Å and none at 6.87 Å)", "energy_meV_per_magnetic_atom": -1.9}, {"order": "spins opposed in half of the Co–Co pairs at 6.29 Å and all at 6.87 Å", "energy_meV_per_magnetic_atom": -1.1}, {"order": "spins opposed in half of the Co–Co pairs at 6.29 Å and half at 6.87 Å", "energy_meV_per_magnetic_atom": -1.0}, {"order": "parallel spins", "energy_meV_per_magnetic_atom": 0}]}, "ground_state": {"method": "r²SCAN+U+rVV10", "program": "dft", "energy_above_hull_meV_per_atom": 63}, "notes_on_the_results": {"notes": ["By their coarse meshes of k-points, the list's energies can be several meV off.", "The crystal's relaxation moved far from the starting structure.", "Spins are opposed in all of the Co–Co pairs at 6.29 Å and in none at 6.87 Å. The spins form alternating (001) layers, 4.0 Å apart. With its spins parallel, the net moment is 3.00 μB per formula unit, which counts the spin outside the spheres too.", "This is the lowest state found from eight collinear starts. The list's distances and energies, per Co, are from rougher runs with fewer k-points, on the structure relaxed from parallel spins. With the full k-points, and relaxed only where that promised a gain, this state lies 1.9 meV per Co below parallel spins. Relaxing this order promised next to no gain, so its structure is the one to which the parallel start relaxed. The list leaves out the state without moments, which lies at +3412.", "The electrons with a U may settle in several states, and this is the lowest that a search found in this cell."]}}